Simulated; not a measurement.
{"formula": "C20H15OPS2", "space_group": "P-1", "property": "effective masses", "method": {"name": "r²SCAN+rVV10 without spin–orbit coupling or phonons, as the bare bands' conductivity masses, averaged over each edge's carriers at 300 K", "program": "The DFT code and BoltzTraP2 26.3.1"}, "notes": ["A carrier's mass is the harmonic mean over directions.", "The distance to the next band is the least at one k-point, among the states within 0.1 eV of the edge.", "A density-of-states mass gives the effective density of states at 300 K, and can lie under the conductivity mass where a band isn't parabolic.", "Values are capped at 50 mₑ. A heavier mass is only rough, and the interpolation's noise can make it far too light.", "Coordinates of k are in the reciprocal axes of the conventional cell.", "The remaining notes are on the crystal's structure and ground state.", "In a crystal of molecules, the gap in r²SCAN+rVV10 was typically 35 to 45% narrower than by G₀W₀ in our tests."], "structure": {"cell": {"a": 6.161, "b": 8.372, "c": 16.942, "alpha": 79.86, "beta": 83.43, "gamma": 71.66}, "sites": [["C", "2i", -0.0074, 0.3566, 0.1097], ["C", "2i", 0.0519, 0.2417, 0.9907], ["C", "2i", 0.0864, 0.186, 0.5769], ["C", "2i", 0.1285, 0.2902, 0.5074], ["C", "2i", 0.1606, 0.1626, 0.9217], ["C", "2i", 0.153, 0.2747, 0.052], ["C", "2i", 0.2297, 0.6141, 0.9072], ["C", "2i", 0.2432, 0.0295, 0.7968], ["C", "2i", 0.26, 0.6266, 0.6904], ["C", "2i", 0.2669, 0.0817, 0.6227], ["C", "2i", 0.2859, 0.4941, 0.2697], ["C", "2i", 0.3514, 0.2919, 0.4837], ["C", "2i", 0.3658, 0.7378, 0.7104], ["C", "2i", 0.3803, 0.4555, 0.691], ["C", "2i", 0.389, 0.1235, 0.8943], ["C", "2i", 0.4355, 0.049, 0.8235], ["C", "2i", 0.3929, 0.6054, 0.2883], ["C", "2i", 0.4052, 0.3224, 0.2704], ["C", "2i", 0.4917, 0.0809, 0.5982], ["C", "2i", 0.4681, 0.8137, 0.4714], ["H", "2i", -0.0126, 0.3709, 0.4721], ["H", "2i", 0.0385, 0.3935, 0.1619], ["H", "2i", 0.0861, 0.8158, 0.4031], ["H", "2i", 0.082, 0.6755, 0.6756], ["H", "2i", 0.1089, 0.5428, 0.2538], ["H", "2i", 0.2974, 0.3691, 0.6759], ["H", "2i", 0.3369, 0.2384, 0.0554], ["H", "2i", 0.2997, 0.7395, 0.2864], ["H", "2i", 0.3851, 0.5528, 0.874], ["H", "2i", 0.2943, 0.8159, 0.492], ["H", "2i", 0.3201, 0.2372, 0.2552], ["H", "2i", 0.3851, 0.3742, 0.43], ["H", "2i", 0.3649, 0.9997, 0.3674], ["H", "2i", 0.3955, 0.9871, 0.2071], ["H", "2i", 0.5172, 0.1494, 0.9244], ["P", "2i", 0.1861, 0.9539, 0.7117], ["O", "2i", 0.0622, 0.0332, 0.2854], ["S", "2i", -0.0056, 0.8964, 0.1401], ["S", "2i", 0.2432, 0.6861, 0.9943]], "relaxed_in": "r²SCAN+rVV10", "starting_structure": "a measured one from the Crystallography Open Database"}, "values": {"electron_mass_mₑ": 4.5, "electron_masses_by_direction_mₑ": {"at 17° from [110]": 2.4, "along [1−10]": 4.1, "normal to the ab plane": "over 50"}, "electron_density_of_states_mass_mₑ": 3.4, "effective_density_of_conduction_states_at_300_K_per_cm3": 1.6e+20, "conduction_bottom_at": "zone-boundary point k = (0, 0, 0.5)", "distance_to_the_next_conduction_band_eV": 0.28, "hole_mass_mₑ": 6.1, "hole_masses_by_direction_mₑ": {"along b": 2.1, "at 18° from the normal to the ab plane": "over 50", "at 22° from the normal to the bc plane": "over 50"}, "hole_density_of_states_mass_mₑ": 8.0, "effective_density_of_valence_states_at_300_K_per_cm3": 5.7e+20, "valence_top_at": "Γ", "distance_to_the_next_valence_band_eV": 0.29}, "ground_state": {"method": "r²SCAN+rVV10", "program": "dft", "energy_above_hull_meV_per_atom": 188, "magnetic_order": "none"}, "notes_on_the_results": {"notes": ["Electrons, whose edge lies at the zone-boundary point k = (0, 0, 0.5): 2.43 mₑ at 17° from [110], 4.10 along [1−10] and 85 normal to the ab plane, with a harmonic mean of 4.50. Their density-of-states mass, with all bands and valleys, is 3.43 mₑ. At the edge's own wavevector, the next band lies 0.39 eV higher. Among the states within 0.1 eV of the edge, that vertical distance falls to about 0.28 eV.", "The valence band comes within 0.02 eV of its top at the zone-boundary point k = (0, 0, 0.5) too.", "Holes, whose edge lies at Γ: 2.07 mₑ along b, 170 at 18° from the normal to the ab plane and 840 at 22° from the normal to the bc plane, with a harmonic mean of 6.13. Their band comes within 0.02 eV of that edge at the zone-boundary point k = (0, 0, 0.5), where the gap counts as direct. Their density-of-states mass, with all bands and valleys, is 7.97 mₑ. At the edge's own wavevector, the next band lies 0.50 eV lower. Among the states within 0.1 eV of the edge, that vertical distance falls to about 0.29 eV.", "The remaining notes are on the crystal's structure and ground state.", "Its volume ends 6% smaller than in the measured structure from which it began. The calculation leaves out thermal and zero-point expansion."], "on_the_method": {"known_error": "We have no test on crystals of molecules or on bands as narrow as its electrons' and holes', whose masses depend strongly on the functional, and whose real carriers often hop as small polarons."}}, "run_times": {"this_property": ["r²SCAN+rVV10 single point with band energies, 4 runs (78 atoms, 16 k-points): from 39 s (bands at 42 k-points) to 2.4 min (bands at 320 k-points) on 16 vCPUs (Intel Xeon), summing to 6.8 min.", "BoltzTraP2, band interpolation and Boltzmann transport (78 atoms, 4 bands, 299 irreducible k-points): 3 s on 4 vCPUs (AMD EPYC).", "Together these used 1.8 vCPU-hours."]}}